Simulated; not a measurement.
{"formula": "Tl4CdPu3O12", "space_group": "Im-3m", "property": "band gap", "method": {"name": "HSE06, without phonons or spin–orbit coupling", "program": "dft", "known_error": "We have no test on such magnets, and in our tests on four magnetic dioxides of actinides HSE06 missed the measured gap by 0.3 eV on average."}, "notes": ["Whether the gap is direct is left open, since the calculated cell is nearly 4 copies of a smaller one, whose bands it folds together.", "Spin–orbit coupling, which is left out, may narrow this gap.", "In our tests on 202 insulators with thallium, it took 0.15 eV off the gap in the median, and up to 1.0.", "HSE06 with spin–orbit coupling isn't set up here for magnets.", "The remaining notes are on the crystal's structure and ground state.", "A partly filled 5f shell has several states in r²SCAN, and a calculation can end in one that is up to 0.1 eV per atom above the lowest, with another gap and another ranking of the magnetic orders.", "r²SCAN puts the filled 5f levels of plutonium too high and the empty ones too low, so the real gap may be much wider than r²SCAN's, as it was by 1.5 to 2 eV in our tests of three dioxides.", "The ground state's two gaps alone don't show whether spin–orbit coupling has inverted the bands.", "r²SCAN can choose the wrong magnetic order, or give one to a crystal that really has none."], "caution": "The crystal's structure or ground state is in some doubt; see the notes after the results.", "structure": {"cell": {"a": 8.563}, "sites": [["Tl", "8c", 0.25, 0.25, 0.25], ["Cd", "2a", 0, 0, 0], ["Pu", "6b", 0, 0.5, 0.5], ["O", "12d", 0.25, 0, 0.5], ["O", "12e", 0.2751, 0, 0]], "relaxed_in": "r²SCAN", "starting_structure": "a calculated one from the Alexandria database"}, "values": {"band_gap_eV": 1.87, "gap_type": null, "least_direct_gap_eV": null, "band_gap_with_spin_orbit_eV": null}, "ground_state": {"method": "r²SCAN", "program": "dft", "energy_above_hull_meV_per_atom": 93, "band_gap_eV": 0.42, "band_gap_with_spin_orbit_eV": 0.18, "magnetic_order": "ferromagnetic"}, "notes_on_the_results": {"notes": ["The remaining notes are on the crystal's structure and ground state.", "The ground state's moments on plutonium are the spins alone, without the orbital moments that spin–orbit coupling brings. The real moments on plutonium, and their order, may be quite different, or they may vanish."]}, "run_times": {"this_property": ["HSE06 single point with band energies, 2 runs (20 atoms, 3×3×3 k-mesh, bands at 4 k-points, spin-polarised): 3.4 to 5.6 min each on 16 vCPUs (Intel Xeon).", "PBEsol+U single point, 2 runs (20 atoms, 2×2×2 k-mesh, spin-polarised): 8 s each on 4 vCPUs (Intel Xeon).", "PBEsol+U search for the lowest filling of the orbitals (20 atoms, 2×2×2 k-mesh, spin-polarised, light settings): 2.3 min on 4 vCPUs (Intel Xeon).", "Together these used 2.5 vCPU-hours."]}}